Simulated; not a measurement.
{"formula": "La2SiO5", "space_group": "P2_1/c", "property": "Seebeck coefficient against doping and temperature", "of": {"carriers": "holes"}, "method": {"name": "Boltzmann equation at a constant relaxation time, on r²SCAN's bands with spin–orbit coupling", "program": "The DFT code and BoltzTraP2 26.3.1", "known_error": "In our only tests with gaps over 1 eV in r²SCAN, on three oxides and TiCoSb, whose gaps reach 2.2 eV, it fell short of all 14 measured coefficients, typically by a third. Our checks add no k-points between the lines that a note describes, so a value can occasionally be off by several times what they show, above all where many bands cross near an edge, as in a supercell."}, "notes": ["Each mass is that of one parabolic band with as many holes and the same conductivity or Seebeck coefficient.", "The values without an axis are for grains of all orientations side by side. In so low a symmetry the axes are the conductivity's principal ones, which are found anew at each doping and temperature.", "While one sign of carrier conducts, the coefficient depends on how the relaxation time changes with energy, and not on its length. The second set of values has scattering in proportion to the density of states, which in doped crystals missed measurements by more, nearly always falling short, and sometimes had the wrong sign.", "The highest power factor is sought among the dopings of 10¹⁷ to 10²¹ per cm³ that give the coefficient the carriers' own sign, and leave the Fermi level within 0.5 eV of the gap.", "Doping only moves the Fermi level in the static crystal's bands, which is crude at 10²¹ per cm³. Phonon drag and polarons are left out, and whether the crystal can be so doped or so heated isn't calculated.", "The remaining notes are on the crystal's structure and ground state.", "The gap in r²SCAN is typically 20 to 30% too narrow, by our tests."], "caution": "The crystal's structure or ground state is in some doubt; see the notes after the results.", "values": {"net_doping_per_cm3": [1e+18, 1e+19, 1e+20, 1e+21], "seebeck_coefficient_microvolt_per_K": {"300 K": [604, 406, 216, 68], "600 K": [705, 507, 311, 132], "900 K": [767, 568, 371, 182]}, "seebeck_coefficient_with_scattering_by_density_of_states_microvolt_per_K": {"300 K": [537, 340, 149, 0], "600 K": [637, 438, 242, 58], "900 K": [699, 501, 303, 110]}, "seebeck_coefficient_by_axis_microvolt_per_K": {"best conducting": {"300 K": [614, 416, 226, 65], "600 K": [701, 503, 306, 117], "900 K": [753, 554, 356, 163]}, "second": {"300 K": [589, 392, 201, 55], "600 K": [694, 496, 301, 127], "900 K": [763, 565, 368, 183]}, "third": {"300 K": [588, 390, 202, 126], "600 K": [749, 551, 359, 199], "900 K": [823, 624, 428, 240]}}, "conductivity_over_relaxation_time_1e18_per_ohm_m_s": {"300 K": [0.01, 0.099, 0.92, 5.4], "600 K": [0.0052, 0.052, 0.5, 3.6], "900 K": [0.003, 0.03, 0.3, 2.4]}, "conductivity_over_relaxation_time_by_axis_1e18_per_ohm_m_s": {"best conducting": {"300 K": [0.018, 0.17, 1.7, 11], "600 K": [0.0094, 0.094, 0.9, 6.5], "900 K": [0.0053, 0.053, 0.52, 4.1]}, "second": {"300 K": [0.009, 0.089, 0.81, 4.1], "600 K": [0.0042, 0.041, 0.4, 2.7], "900 K": [0.0024, 0.024, 0.23, 1.9]}, "third": {"300 K": [0.0034, 0.034, 0.3, 1.4], "600 K": [0.0019, 0.019, 0.19, 1.5], "900 K": [0.0015, 0.015, 0.14, 1.3]}}, "fermi_level_below_the_valence_band_top_eV": {"300 K": [-0.12, -0.06, 0.0, 0.1], "600 K": [-0.32, -0.2, -0.08, 0.06], "900 K": [-0.55, -0.37, -0.19, 0.0]}, "conductivity_mass_in_electron_masses": {"300 K": [2.8, 2.8, 3.1, 5.2], "600 K": [5.4, 5.5, 5.7, 7.8], "900 K": [9.3, 9.3, 9.5, 12]}, "seebeck_mass_in_electron_masses": {"300 K": [2.3, 2.3, 2.4, 2.3], "600 K": [2.6, 2.6, 2.6, 2.5], "900 K": [2.8, 2.8, 2.8, 2.7]}, "highest_power_factor_over_relaxation_time_1e10_W_per_m_K2_s": {"300 K": 4.6, "600 K": 7.0, "900 K": 8.1}, "doping_at_that_power_factor_per_cm3": {"300 K": 2e+20, "600 K": 5e+20, "900 K": 9e+20}, "seebeck_coefficient_at_that_power_factor_microvolt_per_K": {"300 K": 167, "600 K": 185, "900 K": 191}, "gap_of_these_bands_eV": 5.1}, "structure": {"cell": {"a": 9.307, "b": 7.591, "c": 7.023, "beta": 108.86}, "sites": [["La", "4e", 0.0106, 0.125, 0.233], ["La", "4e", 0.3895, 0.1566, 0.0947], ["Si", "4e", 0.299, 0.5755, 0.0421], ["O", "4e", 0.112, 0.1269, 0.9531], ["O", "4e", 0.1207, 0.6313, 0.9944], ["O", "4e", 0.2916, 0.0725, 0.3674], ["O", "4e", 0.3656, 0.0372, 0.7515], ["O", "4e", 0.4087, 0.7412, 0.0529]], "relaxed_in": "r²SCAN", "starting_structure": "a calculated one from the Materials Project"}, "ground_state": {"method": "r²SCAN", "program": "dft", "energy_above_hull_meV_per_atom": 0, "magnetic_order": "none"}, "notes_on_the_results": {"notes": ["The bands have a gap of 5.10 eV, against a gap of 5.10 eV without spin–orbit coupling. r²SCAN puts empty f bands too low and filled ones too high, so these results would be unreliable if the narrow f bands of La lay near a band edge, which this calculation doesn't tell.", "Within 0.3 eV of their top, the valence bands have maxima at the zone-boundary point k = (0.5, 0, 0) (one valley), at the zone-boundary point k = (0.5, 0.5, −0.5) (one valley, 0.15 eV lower), at the zone-boundary point k = (0, 0, 0.5) (one valley, 0.17 eV lower), at a point near k = (0.6, 0, −0.28) (2 valleys, 0.25 eV lower) and further off at other points. Here k is in the reciprocal axes of the conventional cell. Valleys with a barrier of under 15 meV between them count as one. Where two bands cross, the interpolation can make the crossing look like a valley.", "The sums count the calculated bands' states within 1.2 eV of the band edges, with BoltzTraP2's limit on the Fermi function's argument (fd._FD_XMAX) set to 60. For the second set, our script finds the mean squared velocity at each energy in bins of 0.005 meV, on up to eight randomly shifted k-meshes.", "BoltzTraP2 interpolated the bands from 148 k-points that symmetry leaves distinct, and misses further points near the edges by about 1 meV. The crystal's lattice planes lie up to 8.8 Å apart, so each k-point near a band edge was put on a line of 12 across the zone, at right angles to those planes. As a check, the sums were repeated with lines of half as many, and with a Fourier series that is smoother from one line to the next, each time with other random shifts. That changes the given tables of Seebeck coefficients and conductivities by 3% or less, with a coefficient's size taken as at least 86 μV/K and at most 500.", "The remaining notes are on the crystal's structure and ground state.", "Learned potentials relaxed some other structures of this formula and put them higher, and DFT didn't calculate them, so one may still be lower."]}, "run_times": {"this_property": ["r²SCAN+SOC single point with band energies, 3 runs (32 atoms, 24 k-points): from 59 s (bands at 32 k-points) to 4.6 min (bands at 112 k-points) on 16 vCPUs, summing to 6.5 min.", "BoltzTraP2, band interpolation and Boltzmann transport, 3 runs (32 atoms, 52 bands): from 38 s (76 irreducible k-points) to 43 s (148 irreducible k-points) on 4 vCPUs (AMD EPYC), summing to 2.0 min.", "BoltzTraP2, band interpolation and search for valleys (32 atoms, 52 bands, 42 irreducible k-points): 2 s on 4 vCPUs (AMD EPYC).", "Together these used 1.9 vCPU-hours."]}}